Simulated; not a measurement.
{"material": "amorphous Ge₃₃Sb₂₁Se₂₃Te₂₃", "family": "infrared chalcogenide glasses", "design": {"base": "Ge", "second": "Te", "second_percent": 23, "third": "Se", "third_percent": 23, "fourth": "Sb", "fourth_percent": 21}, "nominal_atomic_percent": {"Ge": 33.0, "Sb": 21.0, "Se": 23.0, "Te": 23.0}, "method": "A learned potential (a NEP) cooled 6 melts of about 100 atoms (starting temperature 1200 K) at 0.7 K/ps, under 0.3 GPa, and another, PET-MAD, annealed them. r²SCAN+rVV10 then relaxed each glass's atoms and volume at 0 K. The melts were cooled under a load, which was chosen to bring six trial glasses near their measured densities. So fast a quench leaves more disorder than a real glass has, and the composition may really crystallise or unmix. The cells were relaxed in r²SCAN+rVV10 at one k-point, without spin, first by VASP and then more tightly by our DFT code, which moved a cell's atoms by up to 0.70 Å. The density, the neighbours, the spectrum and HSE06's levels are our DFT code's, of the cells as it left them. The moduli, the formation energy and any dielectric constant are VASP's, of the cells as VASP had left them. A cell counts as relaxed if no force is over 0.15 eV/Å. A learned potential proposes how the ions follow a strain or a field, and directions in which it slides are pinned. That can leave one cell's modulus a fifth too high. The moduli are Voigt's averages, an upper bound. Neighbours are counted within 0.4 Å of the sum of their covalent radii but not across four-membered rings, and their means are over the atoms. The mean bond length averages each kind of bond's median. The formation energy is from the elements' crystals and molecules, whose runs had their own cutoff and k-meshes, with no correction. The electrons' responses are plain r²SCAN's. The spectrum is our DFT code's, of independent electrons on a 2×2×2 mesh, with the empty bands raised by HSE06's shift. Tauc's line is fitted where α is 100,000 to 400,000 per cm. The index is at 1550 nm, from that spectrum alone. The index leaves out the defects' absorption, below the Tauc gap or under 0.25 eV in r²SCAN. A nearly gapless cell's index can be a fifth from the others'. In plain r²SCAN the mean gap of the cells is 0.47 eV at Γ, but 0.26 eV on the spectrum's mesh, so a gap at Γ can overstate a cell's band gap.", "check_against_measurements": {"summary": "Against measurements on chalcogenide films and glasses, this method's mean error, and its root-mean-square error in a change, were: density 3% low and 4% (32 cases, and 1 with no value); Young's modulus 14% low and 20% (32 cases); index 7% high and 11% (18 cases); dielectric constant κ 4% high and 24% (8 cases, and 2 with no value); Tauc gap 22% low and 29% (27 cases). Over amorphous materials of all sorts, they were 1% high and 2% for 50 bond lengths, and 1% high and 13% for 53 coordination numbers. Between like materials the Tauc gap did no better than predicting no change. There were too few cases to judge dielectric constant κ. No formation energy or thermal conductivity was compared. The check didn't have our DFT code's relaxation, spectra and levels, so the errors with those are untested.", "properties": {"density": {"bar": "met", "least_change_taken_as_resolved": "10%"}, "Young's modulus": {"bar": "missed, with an error in a change of 20%, against a bar of 13% and 44% for predicting no change", "least_change_taken_as_resolved": "22%"}, "refractive index": {"bar": "missed, with an error in a change of 11%, against a bar of 3.5% and 22% for predicting no change", "least_change_taken_as_resolved": "13%"}, "mean bond length": {"bar": "missed, with an error in a change of 2.7% among films, against a bar of 2% and 22% for predicting no change", "least_change_taken_as_resolved": "4%"}, "mean coordination number": {"bar": "missed, with an error in a change of 13% (15% among films), against a bar of 10% and 69% for predicting no change", "least_change_taken_as_resolved": "17%"}}, "failed": {"Tauc gap, between like materials": "an error in a change of 29%, against a bar of 9% and 24% for predicting no change"}}, "density_g_per_cm3": {"mean": 5.425, "standard_error": 0.04, "cells": 6}, "youngs_modulus_gpa": null, "refractive_index": null, "tauc_gap_ev": {"mean": 0.563, "standard_error": 0.06, "cells": 6}, "mean_coordination": {"mean": 2.933, "standard_error": 0.019, "cells": 6}, "mean_bond_length_angstrom": {"mean": 2.656, "standard_error": 0.001, "cells": 6}, "formation_energy_ev_per_atom": {"mean": -0.016, "standard_error": 0.004, "cells": 6}, "reuss_lower_bound_on_youngs_modulus_gpa": null, "neighbours": {"Ge": {"Ge": {"number": 0.758, "median_distance_angstrom": 2.52}, "Sb": {"number": 0.54, "median_distance_angstrom": 2.706}, "Se": {"number": 1.187, "median_distance_angstrom": 2.462}, "Te": {"number": 1.131, "median_distance_angstrom": 2.717}}, "Sb": {"Ge": {"number": 0.849, "median_distance_angstrom": 2.706}, "Sb": {"number": 0.889, "median_distance_angstrom": 2.904}, "Se": {"number": 0.603, "median_distance_angstrom": 2.653}, "Te": {"number": 0.849, "median_distance_angstrom": 2.869}}, "Se": {"Ge": {"number": 1.703, "median_distance_angstrom": 2.462}, "Sb": {"number": 0.551, "median_distance_angstrom": 2.653}}, "Te": {"Ge": {"number": 1.623, "median_distance_angstrom": 2.717}, "Sb": {"number": 0.775, "median_distance_angstrom": 2.869}}}, "spectrum": {"note": "Near and below the gap it includes the defect states that so fast a quench leaves. There one cell's transition can dominate, and so coarse a mesh can exaggerate it. Points that those lowest transitions dominate are left out.", "photon_energy_ev": [0.1, 1.1, 1.6, 2.1, 2.6, 3.1, 3.6], "epsilon_2": [0.0, 7.4, 11.264, 14.258, 15.997, 16.3, 15.556]}, "each_cells_hse06_gap_between_levels_at_gamma_ev": [0.454, 0.536, 0.695, 0.691, 0.73, 0.933], "hse06_shift_of_the_spectrum_ev": 0.267, "each_cells_refractive_index": [null, 4.363, 4.812, 4.274, 4.536, 4.234], "notes_on_the_results": {"why_null": "Values of refractive_index and each_cells_refractive_index that aren't known to be sound are left out. Values of youngs_modulus_gpa and reuss_lower_bound_on_youngs_modulus_gpa that aren't known to be sound are left out.", "remarks": ["Cell 1 gave no response to a field. As VASP had left it, its gap in r²SCAN is under 0.25 eV on the spectrum's finer mesh, which is too narrow for a finite field, and its response is left out.", "Cell 2 gave no response to a field. As VASP had left it, its gap in r²SCAN is under 0.25 eV, which is too narrow for a finite field.", "Cell 3 gave no response to a field. The electrons didn't reach self-consistency.", "HSE06's highest filled and lowest empty levels at Γ may be a defect's.", "HSE06's shift is how much further apart it puts the six levels on each side of the gap, on average, than r²SCAN does.", "Tauc's line is fitted to the cells' mean r²SCAN spectrum of independent electrons, raised by HSE06's shift, where α is 100,000 to 400,000 cm⁻¹.", "The cells that have a spectrum have a mean density of 5.425 g/cm³."]}, "run_times": ["melt and quench on a learned NEP in LAMMPS, and an anneal on PET-MAD-S 1.6, 6 runs (96 to 104 atoms): 1,029 to 1,738 s each on 4 vCPUs (AMD EPYC).", "r²SCAN+rVV10 relaxation in our DFT code, 6 runs (96 to 104 atoms): 131 to 238 s each on 8 vCPUs (AMD EPYC, Intel Xeon).", "r²SCAN optical spectrum and HSE06 levels in our DFT code, 6 runs (96 to 104 atoms): 113 to 246 s each on 16 vCPUs (AMD EPYC, Intel Xeon)."]}